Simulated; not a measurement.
{"material": "amorphous SiO₂/largely crystalline HfO₂ with an oxide layer of 75% Sn and 25% Na", "family": "dipole layers between amorphous silica and largely crystalline hafnia", "design": {"dopant": "Na", "codopant": "Sn", "share": 75}, "added_cations_1e14_per_cm2": {"Na": 1.81, "Sn": 5.44}, "method": "Learned potentials made this structure. NEP89 quenched the two films, and PET-MAD relaxed them, and then, with every mass set to 25 u, melted the middle of the stack at 5000 K, held it at 3200 K for 4.5 ps, cooled it to 1400 K in 9 ps and then to 100 K, and relaxed it. r²SCAN at 500 eV (PAW, Γ point, dipole correction) then relaxed it for up to 12 steps, towards 0.12 eV/Å. Atoms tagged 0 stayed where the potentials put them, and those tagged 2 moved as one body. The undoped stacks' and crystalline oxides' values were calculated beforehand in the DFT code, with the same PAW files. A threshold shift is the vacuum step of a blank, which is the same stack with a layer of HfO₂, less this stack's.", "check_against_measurements": "This method missed its check: for six elements, differences between mean shifts were 0.32 V off, where 0.25 was allowed and predicting no change gives 0.44. That supports a large change's direction, and not its size. The other quantities are unchecked. No measured shift was compared for Na. No measured shift was compared for Sn.", "limits": "There is no silicon channel, gate metal or fixed charge, and the layer was put at the interface by hand. The potentials have no explicit long-range electrostatics. PET-MAD's energies favour large dipoles more than r²SCAN's do, so it probably exaggerates differences between layers. The slab's free faces can set its gap. The melt's height is fixed by an assumed volume for each oxide, which the added thickness mostly repeats.", "note": "This is one small glass. Its step scatters from glass to glass by 0.6 to 1.2 V, depending on the layer, so only the mean of many is a prediction. A state's shares are as the DFT code divides it among the atoms, and another division would give other shares.", "zero_of_the_shifts": "The blank only adds HfO₂ to HfO₂, which should shift nothing, yet its vacuum step lies 0.26 ± 0.05 V from that of the stack with no layer, for an unknown cause. So the zero of these shifts is unsure by about that much, and those from the blank were mostly more negative than the measured ones.", "threshold_shift_of_all_cells_V": {"mean": -0.454, "standard_error": 0.077, "cells": 123, "mean_from_the_stack_with_no_layer": -0.196}, "r2SCAN": {"vacuum_step_hafnia_less_silica_eV": -2.939, "slab_gap_eV": 1.356, "highest_filled_state_shares": {"O": 0.94, "Si": 0.05, "Hf": 0.0, "Na": 0.01, "Sn": 0.0}, "lowest_empty_state_shares": {"O": 0.61, "Si": 0.03, "Hf": 0.08, "Na": 0.01, "Sn": 0.27}, "threshold_shift_V": 1.55, "largest_force_left_eV_per_angstrom": 0.079, "dopants": {"Na": {"effective_coordination_number": 4.45, "oxygen_bond_angstrom": 2.413, "share_of_its_oxygens_on_Si": 0.82, "share_of_its_oxygens_on_Hf": 0.09}, "Sn": {"effective_coordination_number": 4.92, "oxygen_bond_angstrom": 2.026, "share_of_its_oxygens_on_Si": 0.44, "share_of_its_oxygens_on_Hf": 0.52}}, "Si_O_Si_bridges": 41, "oxygens_on_one_Si": 14, "O_O_bonds": 0}, "structure_from_the_learned_potentials": {"cell_angstrom": [10.5, 10.5, 29.0], "elements": "O O O Si O O Si Si O O O O O O Si O O Si Si O O O Si O O Si Si Si Si O O O Si Si O O O O O O O O O Si O Si O O O O O O Si Si Si O Si O Si O Si O O Si O Si Si O O O O O O O Hf O O O Hf O O O Hf O O O O Hf Hf Hf O Hf Hf Hf O Hf Hf O Hf O Hf Hf O O O Hf Hf O O O O O Hf O O O Hf O O O Hf Hf O Hf O Hf Hf O O O O O O O O O Hf O O O O O O O O Na O Sn Sn Sn Sn O O Sn Na O O O O O O Sn O O O", "tags": "001010111011001110000110000011110101011110001100110011000111111100001100212122211211121222112121112111212212211112122212222121111112221122221212111111111111111111111", "positions_angstrom": [[1.993, 1.491, 8.958], [4.124, 2.274, 7.561], [1.922, 8.036, 12.921], [9.264, 4.665, 6.037], [8.757, 9.756, 10.609], [5.684, 2.677, 5.53], [4.693, 9.947, 9.72], [3.256, 4.531, 11.105], [7.839, 1.472, 9.839], [8.797, 4.752, 7.591], [5.011, 7.913, 13.03], [0.394, 5.62, 9.584], [2.145, 7.383, 8.021], [10.11, 0.345, 8.713], [6.264, 4.872, 10.844], [7.389, 8.631, 12.49], [3.333, 3.684, 9.748], [0.971, 0.713, 7.95], [4.201, 2.12, 5.955], [4.209, 0.537, 5.593], [8.827, 8.846, 6.046], [4.726, 5.163, 11.187], [8.604, 0.164, 9.272], [0.707, 1.694, 6.668], [6.186, 9.282, 6.026], [2.077, 8.446, 6.788], [9.853, 7.606, 6.356], [4.667, 9.713, 6.414], [6.64, 1.659, 10.927], [4.434, 2.738, 14.372], [9.901, 3.967, 13.929], [6.727, 4.739, 9.284], [0.854, 7.152, 8.986], [10.1, 4.476, 10.47], [7.365, 2.613, 7.66], [2.365, 5.897, 11.305], [4.688, 10.034, 8.002], [3.255, 9.737, 10.286], [8.993, 5.075, 11.582], [0.887, 7.899, 10.449], [7.198, 2.611, 14.723], [10.065, 7.369, 7.982], [2.804, 2.816, 5.382], [7.881, 3.848, 8.578], [5.352, 0.913, 10.266], [8.182, 9.978, 12.121], [1.689, 9.894, 7.393], [1.978, 3.761, 7.659], [0.642, 3.629, 11.371], [6.712, 6.368, 11.437], [3.549, 8.567, 6.113], [7.71, 10.076, 8.05], [5.711, 2.807, 15.369], [9.397, 5.339, 13.122], [2.926, 2.761, 8.528], [8.186, 3.61, 5.363], [1.425, 3.113, 6.274], [5.672, 8.729, 10.441], [4.511, 8.543, 14.49], [3.788, 10.011, 14.281], [6.122, 7.886, 11.782], [7.192, 0.784, 12.199], [6.488, 3.264, 11.33], [1.347, 7.058, 11.766], [9.304, 6.249, 5.62], [7.235, 2.443, 6.038], [7.643, 9.903, 6.439], [7.726, 0.898, 5.747], [9.119, 3.536, 9.611], [0.205, 6.36, 12.85], [0.268, 4.088, 5.703], [0.856, 7.983, 5.805], [8.428, 4.867, 23.584], [9.443, 8.397, 20.002], [1.884, 3.114, 23.208], [2.22, 1.469, 16.781], [8.425, 1.368, 23.58], [0.412, 10.115, 21.823], [9.798, 8.364, 22.109], [4.436, 1.316, 19.955], [7.532, 2.648, 17.596], [0.41, 3.116, 21.821], [9.738, 10.09, 15.141], [9.727, 10.129, 17.857], [9.678, 4.933, 19.88], [3.135, 10.122, 21.625], [3.861, 8.349, 20.023], [1.884, 10.115, 23.21], [1.884, 6.614, 23.204], [7.135, 6.615, 23.212], [5.73, 4.305, 16.054], [3.241, 3.101, 19.523], [4.55, 8.367, 22.106], [3.163, 10.197, 19.507], [3.178, 8.367, 23.576], [8.335, 10.111, 19.434], [8.121, 6.734, 19.548], [7.162, 1.398, 19.756], [7.131, 3.114, 23.209], [9.369, 10.151, 13.227], [8.475, 2.988, 19.407], [0.215, 5.135, 18.147], [0.735, 1.366, 23.636], [0.391, 6.689, 16.118], [3.178, 4.864, 23.574], [9.798, 1.365, 22.109], [0.63, 1.19, 17.964], [5.987, 8.369, 23.637], [5.66, 3.114, 21.818], [3.501, 7.427, 15.154], [9.653, 1.282, 19.896], [10.221, 3.069, 18.118], [5.808, 1.25, 18.233], [3.137, 6.617, 21.62], [9.877, 1.44, 15.946], [5.663, 6.617, 21.822], [4.546, 1.364, 22.109], [0.737, 4.868, 23.634], [8.327, 6.054, 14.092], [8.386, 10.116, 21.625], [7.133, 10.115, 23.208], [9.796, 4.866, 22.109], [8.428, 8.365, 23.582], [5.675, 4.975, 17.954], [0.737, 8.362, 23.635], [3.149, 6.551, 19.466], [0.324, 8.394, 17.541], [7.074, 10.17, 17.798], [7.176, 4.852, 19.297], [1.938, 1.546, 19.481], [4.55, 6.704, 18.007], [8.385, 6.615, 21.626], [0.413, 6.615, 21.814], [5.986, 4.865, 23.633], [4.557, 10.017, 18.068], [0.891, 9.218, 15.696], [4.549, 4.865, 22.104], [5.984, 1.365, 23.635], [3.131, 3.111, 21.621], [3.177, 1.367, 23.584], [4.338, 4.93, 19.986], [8.382, 3.119, 21.624], [1.605, 9.692, 18.426], [5.664, 10.116, 21.816], [2.056, 4.544, 18.777], [4.328, 5.061, 13.956], [8.781, 8.565, 15.917], [8.576, 6.611, 15.983], [5.857, 8.464, 17.56], [8.707, 3.008, 15.906], [1.679, 6.93, 14.618], [6.96, 6.64, 17.233], [4.772, 3.146, 18.235], [3.283, 1.247, 15.128], [2.369, 10.26, 12.173], [6.86, 8.258, 19.407], [3.099, 3.57, 12.354], [5.711, 8.639, 15.582], [9.174, 4.777, 16.619], [9.408, 6.848, 17.997], [5.277, 1.48, 16.253], [1.355, 3.472, 13.281], [1.696, 1.621, 13.916], [2.064, 4.984, 14.445], [1.392, 6.957, 18.61]]}, "structure_after_r2SCAN": {"cell_angstrom": [10.5, 10.5, 29.0], "elements": "O O O Si O O Si Si O O O O O O Si O O Si Si O O O Si O O Si Si Si Si O O O Si Si O O O O O O O O O Si O Si O O O O O O Si Si Si O Si O Si O Si O O Si O Si Si O O O O O O O Hf O O O Hf O O O Hf O O O O Hf Hf Hf O Hf Hf Hf O Hf Hf O Hf O Hf Hf O O O Hf Hf O O O O O Hf O O O Hf O O O Hf Hf O Hf O Hf Hf O O O O O O O O O Hf O O O O O O O O Na O Sn Sn Sn Sn O O Sn Na O O O O O O Sn O O O", "tags": "001010111011001110000110000011110101011110001100110011000111111100001100212122211211121222112121112111212212211112122212222121111112221122221212111111111111111111111", "positions_angstrom": [[1.993, 1.491, 8.958], [4.124, 2.274, 7.561], [2.079, 8.094, 12.806], [9.264, 4.665, 6.037], [8.787, 9.776, 10.598], [5.684, 2.677, 5.53], [4.729, 9.914, 9.696], [3.363, 4.614, 10.986], [7.833, 1.477, 9.832], [8.797, 4.752, 7.591], [5.115, 7.856, 12.883], [0.452, 5.605, 9.54], [2.145, 7.383, 8.021], [10.11, 0.345, 8.713], [6.336, 4.888, 10.814], [7.478, 8.631, 12.466], [3.444, 3.731, 9.668], [0.971, 0.713, 7.95], [4.201, 2.12, 5.955], [4.209, 0.537, 5.593], [8.827, 8.846, 6.046], [4.811, 5.277, 11.115], [8.605, 0.173, 9.257], [0.707, 1.694, 6.668], [6.186, 9.282, 6.026], [2.077, 8.446, 6.788], [9.853, 7.606, 6.356], [4.667, 9.713, 6.414], [6.633, 1.654, 10.912], [4.744, 2.835, 14.079], [10.108, 4.014, 13.821], [6.744, 4.754, 9.255], [0.854, 7.152, 8.986], [10.175, 4.444, 10.39], [7.365, 2.613, 7.66], [2.438, 5.946, 11.193], [4.688, 10.034, 8.002], [3.325, 9.609, 10.283], [9.097, 5.073, 11.502], [0.866, 7.929, 10.42], [7.53, 2.74, 14.349], [10.065, 7.369, 7.982], [2.804, 2.816, 5.382], [7.881, 3.848, 8.578], [5.34, 0.907, 10.272], [8.223, 10.007, 12.103], [1.689, 9.894, 7.393], [1.978, 3.761, 7.659], [0.731, 3.613, 11.298], [6.857, 6.359, 11.392], [3.549, 8.567, 6.113], [7.71, 10.076, 8.05], [6.059, 2.902, 15.02], [9.556, 5.378, 12.994], [2.926, 2.761, 8.528], [8.186, 3.61, 5.363], [1.425, 3.113, 6.274], [5.82, 8.741, 10.355], [4.746, 8.58, 14.316], [4.059, 10.059, 14.099], [6.258, 7.884, 11.674], [7.192, 0.779, 12.187], [6.51, 3.279, 11.306], [1.453, 7.116, 11.684], [9.304, 6.249, 5.62], [7.235, 2.443, 6.038], [7.643, 9.903, 6.439], [7.726, 0.898, 5.747], [9.149, 3.509, 9.581], [0.337, 6.409, 12.773], [0.268, 4.088, 5.703], [0.856, 7.983, 5.805], [8.846, 4.947, 23.209], [9.872, 8.51, 19.588], [2.302, 3.194, 22.833], [2.662, 1.579, 16.574], [8.844, 1.447, 23.205], [0.83, 10.195, 21.448], [10.217, 8.444, 21.734], [4.831, 1.391, 19.589], [7.931, 2.678, 17.238], [0.828, 3.196, 21.446], [10.004, 10.135, 15.044], [10.056, 10.251, 17.445], [10.045, 5.006, 19.554], [3.553, 10.202, 21.25], [4.259, 8.432, 19.657], [2.302, 10.195, 22.835], [2.303, 6.693, 22.829], [7.553, 6.694, 22.837], [6.078, 4.39, 15.736], [3.61, 3.167, 19.14], [4.968, 8.447, 21.732], [3.535, 10.28, 19.144], [3.597, 8.447, 23.201], [8.703, 10.2, 19.073], [8.43, 6.763, 19.225], [7.556, 1.481, 19.407], [7.549, 3.194, 22.834], [9.425, 10.218, 13.191], [8.873, 3.087, 19.031], [0.613, 5.209, 17.801], [1.154, 1.446, 23.261], [0.704, 6.672, 15.998], [3.597, 4.944, 23.2], [10.216, 1.445, 21.734], [0.998, 1.282, 17.676], [6.405, 8.448, 23.262], [6.078, 3.194, 21.444], [3.736, 7.524, 15.071], [10.052, 1.34, 19.533], [10.669, 3.16, 17.862], [6.199, 1.335, 17.874], [3.555, 6.696, 21.246], [10.264, 1.568, 15.67], [6.081, 6.696, 21.447], [4.964, 1.444, 21.734], [1.156, 4.948, 23.259], [8.463, 6.033, 13.97], [8.804, 10.195, 21.25], [7.552, 10.195, 22.834], [10.214, 4.945, 21.734], [8.847, 8.445, 23.207], [6.01, 5.04, 17.632], [1.156, 8.442, 23.26], [3.521, 6.621, 19.122], [0.607, 8.437, 17.384], [7.433, 10.226, 17.455], [7.525, 4.882, 18.978], [2.318, 1.622, 19.205], [4.9, 6.785, 17.67], [8.803, 6.695, 21.251], [0.831, 6.694, 21.44], [6.404, 4.945, 23.258], [4.914, 10.102, 17.7], [1.162, 9.162, 15.458], [4.968, 4.945, 21.73], [6.402, 1.444, 23.26], [3.55, 3.19, 21.247], [3.595, 1.446, 23.21], [4.736, 4.997, 19.619], [8.8, 3.198, 21.25], [1.908, 9.784, 18.169], [6.083, 10.196, 21.441], [2.495, 4.652, 18.373], [4.561, 5.179, 13.721], [9.068, 8.562, 15.763], [8.889, 6.629, 15.786], [6.204, 8.535, 17.27], [9.05, 3.096, 15.512], [1.939, 7.029, 14.494], [7.3, 6.699, 17.037], [5.144, 3.2, 17.876], [3.636, 1.334, 14.866], [2.444, 10.355, 12.054], [7.239, 8.361, 19.117], [3.254, 3.63, 12.221], [6.026, 8.653, 15.315], [9.465, 4.797, 16.42], [9.727, 6.866, 17.755], [5.68, 1.556, 15.899], [1.556, 3.525, 13.156], [1.974, 1.676, 13.76], [2.266, 5.058, 14.312], [1.722, 7.033, 18.406]]}, "run_times": ["melt and quench of 2 cells with the learned potential PET-MAD, 64 runs (165 atoms): 2,116 to 9,102 s each on 4 vCPUs (AMD EPYC, Intel Xeon).", "r²SCAN relaxation, 128 runs (165 atoms): 138 to 1,027 s each on 16 vCPUs (AMD EPYC, Intel Xeon).", "HSE06 single point, 4 runs (165 atoms): 750 to 912 s each on 16 vCPUs (Intel Xeon)."]}